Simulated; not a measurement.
{"formula": "Ca4ScPd5", "space_group": "P4/mmm", "property": "Bader charges", "method": {"name": "r²SCAN, with Bader's analysis of the density", "program": "our DFT code", "known_error": "In our tests on over 100 crystals, our DFT code's and VASP's mean charges of an element differed by 0.01 e in the median, and by about 0.3 e at most, in perchlorates, where our DFT code's match a calculation with all the electrons."}, "notes": ["Sites are numbered by element in the order of the structure's list, and are given only where an element's atoms differ by 0.05 e or more.", "A Bader charge is not an oxidation state: in a salt it's usually smaller, and in an alloy it also counts how the atoms share the space.", "Our own script averages the atoms' charges, and gives any maximum of the density on a bond between two like atoms of a non-metal or metalloid to those atoms.", "Electrons between the atoms, as in an electride, count as an atom's unless the density has a maximum there."], "values": {"mean_charges_e": {"Ca": 1.33, "Sc": 1.61, "Pd": -1.38}, "charges_of_unlike_sites_e": {"Pd1": -1.33, "Pd2": -1.43, "Pd3": -1.37}, "mean_basin_volumes_Å3": {"Ca": 13.5, "Sc": 11.1, "Pd": 28.5}}, "structure": {"cell": {"a": 3.42, "c": 17.738}, "sites": [["Ca", "2g", 0, 0, 0.1955], ["Ca", "2g", 0, 0, 0.3984], ["Sc", "1a", 0, 0, 0], ["Pd", "1d", 0.5, 0.5, 0.5], ["Pd", "2h", 0.5, 0.5, 0.0828], ["Pd", "2h", 0.5, 0.5, 0.2962]], "relaxed_in": "r²SCAN", "starting_structure": "a calculated one from the Alexandria database"}, "ground_state": {"method": "r²SCAN", "program": "our DFT code", "energy_above_hull_meV_per_atom": 12, "magnetic_order": "none"}, "run_times": {"this_property": ["Our DFT code, r²SCAN single point with Bader charges (10 atoms, 400 k-points): 31 s on 4 vCPUs (AMD EPYC)."]}}